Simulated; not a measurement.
{"formula": "TiRhSn", "space_group": "P6_3/mmc", "property": "electric field gradients and quadrupole couplings", "method": {"name": "r²SCAN", "program": "dft", "known_error": "In our tests on 74 crystals, none a known magnet or with a U, 83 quadrupole couplings lay typically 10% from the measured ones, but small ones can be far off, and in four salts with nearly degenerate d orbitals Fe's Mössbauer splittings were mostly 1.6 to 3 times too large."}, "notes": ["The gradients are for atoms at rest. Vzz is the tensor's principal value of largest size. A coupling is the size of eQVzz/h, for the isotope's tabulated quadrupole moment Q (Stone, IAEA, INDC(NDS)-0833, 2021).", "Spin–orbit coupling is left out, which can move the gradients at and beside Sn. In our tests it moved some heavy elements' by next to nothing, and Bi's in Bi₂Se₃ by over half.", "The remaining notes are on the crystal's structure and ground state.", "r²SCAN puts grey tin, the reference for Sn, about 0.1 eV per atom too far below white tin, the metal (against the real difference in Mehl et al., arXiv:2010.07168). So a metal's formation energy can be about 0.1 eV too high for each Sn atom, as our fit to measured intermetallics also finds, with a wide scatter. That changes its energy above the hull only where elemental Sn is a competing phase."], "caution": "Some of these results are doubtful; see the notes after them.", "structure": {"cell": {"a": 4.568, "c": 5.575}, "sites": [["Ti", "2a", 0, 0, 0], ["Rh", "2c", "1/3", "2/3", 0.25], ["Sn", "2d", "1/3", "2/3", 0.75]], "relaxed_in": "r²SCAN", "starting_structure": "a calculated one from the Alexandria database"}, "values": {"sites": {"Ti": {"Vzz_1e21_V_per_m2": -3.87, "asymmetry": 0.0, "Vzz_axis": "along c (towards a neighbouring Ti)", "isotope": "49Ti", "quadrupole_coupling_size_MHz": 23.1, "highest_NQR_line_MHz": 4.95}, "Rh": {"Vzz_1e21_V_per_m2": 6.02, "asymmetry": 0.0}, "Sn": {"Vzz_1e21_V_per_m2": 14.0, "asymmetry": 0.0}}}, "ground_state": {"method": "r²SCAN", "program": "dft", "energy_above_hull_meV_per_atom": 74, "magnetic_order": "antiferromagnetic"}, "notes_on_the_results": {"notes": ["At Rh and Sn, a coarser mesh of k-points may change the gradient by up to a quarter, or by 0.04 × 10²¹ V/m² where it is small.", "The gradients are those of the magnetic state, whose order, uneven filling of the orbitals or slight distortion can give a site a gradient or an asymmetry that the structure's symmetry forbids. Where it makes a site's atoms differ, the largest is given. Vzz runs from +5.72 to +6.02 at Rh. An NQR line leaves out the hyperfine field of that order, which would split it.", "The remaining notes are on the crystal's structure and ground state.", "Another structure of this formula, one from Alexandria in space group Cm, lies 65 meV per atom below the crystal.", "Only some starts reach its moments, and DFT often gives such a metal moments that the real one lacks, so this one's may not be real.", "In its magnetic order, a distortion shifts atoms by up to 0.01 Å, which is averaged out in the structure that is given."]}, "run_times": {"this_property": ["r²SCAN single point with electric field gradients, 2 runs (12 atoms, spin-polarised): 23 s (605 k-points) and 65 s (1,176 k-points) on 16 vCPUs."]}}